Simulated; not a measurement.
{"material": "amorphous SiO₂/largely crystalline HfO₂ with an oxide layer of 75% B and 25% Lu", "family": "dipole layers between amorphous silica and largely crystalline hafnia", "design": {"dopant": "Lu", "codopant": "B", "share": 75}, "added_cations_1e14_per_cm2": {"B": 5.44, "Lu": 1.81}, "method": "Learned potentials made this structure. NEP89 quenched the two films, and PET-MAD relaxed them, and then, with every mass set to 25 u, melted the middle of the stack at 5000 K, held it at 3200 K for 4.5 ps, cooled it to 1400 K in 9 ps and then to 100 K, and relaxed it. r²SCAN at 500 eV (PAW, Γ point, dipole correction) then relaxed it for up to 12 steps, towards 0.12 eV/Å. Atoms tagged 0 stayed where the potentials put them, and those tagged 2 moved as one body. The undoped stacks' and crystalline oxides' values were calculated beforehand in the DFT code, with the same PAW files. A threshold shift is the vacuum step of a blank, which is the same stack with a layer of HfO₂, less this stack's.", "check_against_measurements": "This method missed its check: for six elements, differences between mean shifts were 0.32 V off, where 0.25 was allowed and predicting no change gives 0.44. That supports a large change's direction, and not its size. The other quantities are unchecked. No measured shift was compared for B. No measured shift was compared for Lu.", "limits": "There is no silicon channel, gate metal or fixed charge, and the layer was put at the interface by hand. The potentials have no explicit long-range electrostatics. PET-MAD's energies favour large dipoles more than r²SCAN's do, so it probably exaggerates differences between layers. The slab's free faces can set its gap. The melt's height is fixed by an assumed volume for each oxide, which the added thickness mostly repeats.", "note": "This is one small glass. Its step scatters from glass to glass by 0.6 to 1.2 V, depending on the layer, so only the mean of many is a prediction. A state's shares are as the DFT code divides it among the atoms, and another division would give other shares.", "zero_of_the_shifts": "The blank only adds HfO₂ to HfO₂, which should shift nothing, yet its vacuum step lies 0.26 ± 0.05 V from that of the stack with no layer, for an unknown cause. So the zero of these shifts is unsure by about that much, and those from the blank were mostly more negative than the measured ones. This layer's mean shift is negative from the blank and positive from the stack with no layer, so the calculation doesn't show which way it moves a threshold.", "threshold_shift_of_all_cells_V": {"mean": -0.133, "standard_error": 0.079, "cells": 128, "mean_from_the_stack_with_no_layer": 0.132}, "r2SCAN": {"vacuum_step_hafnia_less_silica_eV": -1.913, "slab_gap_eV": 2.481, "highest_filled_state_shares": {"Si": 0.06, "O": 0.94, "Hf": 0.0, "B": 0.0, "Lu": 0.0}, "lowest_empty_state_shares": {"Si": 0.0, "O": 0.39, "Hf": 0.59, "B": 0.01, "Lu": 0.0}, "threshold_shift_V": 0.494, "largest_force_left_eV_per_angstrom": 0.098, "dopants": {"B": {"effective_coordination_number": 3.15, "oxygen_bond_angstrom": 1.399, "share_of_its_oxygens_on_Si": 0.47, "share_of_its_oxygens_on_Hf": 0.59}, "Lu": {"effective_coordination_number": 4.68, "oxygen_bond_angstrom": 2.185, "share_of_its_oxygens_on_Si": 0.55, "share_of_its_oxygens_on_Hf": 0.55}}, "Si_O_Si_bridges": 37, "oxygens_on_one_Si": 22, "O_O_bonds": 0}, "structure_from_the_learned_potentials": {"cell_angstrom": [10.5, 10.5, 29.0], "elements": "Si O O Si Si Si Si O O Si Si O Si O O O O O O Si O O Si O O O O Si O Si O Si O O O O O O Si O O O Si O Si O Si Si O Si O Si Si O O Si O O O O O O O Si O Si O O O O O O O O O Hf Hf Hf O O O Hf O Hf O Hf O Hf Hf Hf O O O Hf O O Hf Hf O O Hf Hf O O O Hf O O Hf O O Hf O O O O O Hf Hf O O Hf O O Hf O O Hf Hf O O O O O O O O O O O Hf O O O O B O B O O B B B Lu O B Lu O O O O O O O", "tags": "00011000001101010111011001100101111101110100111110001101111001001010101012121222221222212211211211212121112211121121212211221222211121121121112211111111111111111111", "positions_angstrom": [[0.76, 0.581, 6.076], [4.452, 4.374, 8.241], [8.65, 3.185, 6.964], [3.194, 0.941, 11.099], [0.766, 5.241, 13.006], [4.683, 7.5, 6.775], [5.706, 1.906, 6.168], [0.191, 9.733, 6.782], [2.17, 0.05, 5.423], [8.631, 1.666, 6.375], [6.468, 6.659, 10.906], [5.336, 5.483, 11.118], [9.533, 9.768, 7.925], [0.272, 10.022, 17.852], [4.379, 6.017, 6.162], [9.713, 4.844, 12.636], [1.183, 1.844, 7.001], [1.787, 0.451, 10.495], [1.275, 3.508, 17.195], [6.53, 0.687, 13.186], [5.341, 3.475, 5.903], [5.583, 10.015, 9.477], [8.028, 4.761, 12.563], [3.704, 10.429, 7.678], [3.813, 7.754, 8.131], [4.102, 10.218, 11.67], [1.12, 6.55, 12.166], [9.352, 4.511, 7.568], [2.787, 3.875, 6.265], [0.004, 9.132, 16.518], [4.206, 8.718, 5.784], [8.582, 3.629, 19.231], [9.95, 10.195, 9.507], [1.07, 5.309, 14.555], [8.03, 0.618, 13.883], [6.687, 10.308, 11.851], [7.197, 1.58, 5.625], [5.681, 8.018, 11.255], [3.151, 4.475, 9.201], [7.312, 4.461, 14.001], [8.646, 0.603, 7.618], [3.526, 4.017, 10.752], [1.56, 3.396, 7.212], [2.054, 3.38, 8.757], [2.456, 7.533, 9.072], [2.75, 8.011, 10.674], [1.743, 8.03, 11.933], [5.485, 9.599, 11.038], [1.095, 8.108, 8.611], [7.62, 7.162, 7.924], [9.89, 1.242, 5.382], [4.726, 0.668, 8.708], [2.706, 8.392, 14.916], [2.94, 2.077, 12.226], [8.622, 8.436, 7.92], [0.301, 10.404, 10.849], [7.096, 6.756, 9.433], [4.007, 1.555, 9.843], [5.838, 2.086, 13.005], [9.582, 4.357, 9.164], [0.354, 4.46, 6.933], [0.486, 9.079, 11.775], [4.675, 0.869, 5.448], [4.265, 4.461, 6.617], [10.209, 1.106, 11.89], [3.661, 10.243, 6.053], [2.473, 5.889, 9.271], [8.454, 5.859, 7.339], [9.572, 10.06, 15.538], [5.608, 1.663, 7.785], [7.938, 3.556, 11.522], [6.298, 7.531, 7.036], [0.26, 5.566, 17.123], [6.579, 1.556, 23.616], [7.792, 10.496, 17.797], [5.141, 1.555, 22.09], [9.044, 0.115, 19.421], [10.397, 5.05, 22.086], [6.254, 10.304, 21.803], [9.024, 5.049, 23.554], [3.728, 6.81, 21.61], [10.391, 1.554, 22.087], [9.39, 4.999, 19.759], [5.139, 8.556, 22.095], [3.726, 10.308, 21.607], [7.727, 10.303, 23.188], [8.986, 3.294, 21.602], [5.987, 9.559, 18.592], [7.729, 6.802, 23.188], [7.73, 3.299, 23.186], [3.28, 3.711, 15.582], [3.24, 6.931, 15.374], [3.768, 8.56, 23.568], [7.388, 10.396, 15.814], [5.218, 7.743, 17.745], [8.979, 6.804, 21.603], [3.929, 7.032, 19.349], [1.584, 9.998, 19.485], [1.327, 8.555, 23.615], [4.974, 5.293, 19.926], [2.477, 6.804, 23.192], [5.205, 4.271, 18.26], [6.262, 3.303, 21.794], [7.557, 6.562, 18.293], [1.271, 1.209, 15.089], [8.146, 3.72, 15.721], [1.013, 3.302, 21.795], [6.585, 5.05, 23.615], [2.52, 1.953, 16.373], [10.287, 8.688, 19.962], [8.538, 2.029, 19.476], [2.478, 3.302, 23.189], [3.646, 9.568, 15.4], [2.849, 0.69, 18.242], [1.006, 6.804, 21.802], [7.702, 8.876, 19.64], [1.004, 10.305, 21.801], [8.838, 7.201, 19.585], [2.474, 10.306, 23.192], [9.02, 8.554, 23.558], [5.962, 4.859, 16.382], [6.627, 6.822, 16.632], [3.77, 1.555, 23.564], [3.735, 3.301, 21.606], [2.359, 5.346, 16.154], [6.254, 6.805, 21.804], [1.333, 5.052, 23.615], [10.391, 8.555, 22.088], [5.146, 5.052, 22.091], [3.495, 5.554, 17.853], [5.05, 0.761, 19.348], [2.351, 8.204, 19.198], [8.976, 10.305, 21.601], [9.541, 2.783, 14.718], [7.06, 3.907, 18.775], [6.58, 8.554, 23.618], [0.298, 1.027, 19.93], [6.918, 2.237, 15.841], [1.327, 1.558, 23.616], [7.265, 8.421, 15.756], [10.072, 1.054, 14.04], [3.941, 4.258, 12.842], [3.773, 5.053, 23.56], [9.02, 1.549, 23.56], [9.373, 3.63, 17.59], [0.126, 4.159, 17.36], [8.656, 5.86, 16.011], [2.815, 3.448, 12.162], [4.192, 1.374, 15.44], [1.263, 8.6, 15.686], [4.695, 0.001, 15.486], [9.69, 6.395, 16.666], [4.062, 1.321, 18.625], [5.221, 3.184, 14.635], [7.574, 6.228, 12.01], [4.414, 4.678, 11.606], [9.865, 3.319, 10.871], [5.026, 8.553, 20.05], [5.758, 10.348, 14.41], [5.486, 10.325, 16.727], [2.48, 8.439, 13.319], [1.478, 3.939, 12.229], [4.111, 2.592, 18.093], [9.792, 7.716, 17.088]]}, "structure_after_r2SCAN": {"cell_angstrom": [10.5, 10.5, 29.0], "elements": "Si O O Si Si Si Si O O Si Si O Si O O O O O O Si O O Si O O O O Si O Si O Si O O O O O O Si O O O Si O Si O Si Si O Si O Si Si O O Si O O O O O O O Si O Si O O O O O O O O O Hf Hf Hf O O O Hf O Hf O Hf O Hf Hf Hf O O O Hf O O Hf Hf O O Hf Hf O O O Hf O O Hf O O Hf O O O O O Hf Hf O O Hf O O Hf O O Hf Hf O O O O O O O O O O O Hf O O O O B O B O O B B B Lu O B Lu O O O O O O O", "tags": "00011000001101010111011001100101111101110100111110001101111001001010101012121222221222212211211211212121112211121121212211221222211121121121112211111111111111111111", "positions_angstrom": [[0.76, 0.581, 6.076], [4.452, 4.374, 8.241], [8.65, 3.185, 6.964], [3.288, 0.965, 11.104], [0.854, 5.293, 12.926], [4.683, 7.5, 6.775], [5.706, 1.906, 6.168], [0.191, 9.733, 6.782], [2.17, 0.05, 5.423], [8.631, 1.666, 6.375], [6.514, 6.703, 10.908], [5.362, 5.552, 11.09], [9.533, 9.768, 7.925], [0.496, 10.08, 17.616], [4.379, 6.017, 6.162], [9.806, 4.907, 12.59], [1.183, 1.844, 7.001], [1.911, 0.443, 10.454], [1.48, 3.55, 17.066], [6.703, 0.786, 13.005], [5.341, 3.475, 5.903], [5.564, 9.978, 9.433], [8.142, 4.776, 12.501], [3.704, 10.429, 7.678], [3.813, 7.754, 8.131], [4.216, 10.27, 11.69], [1.203, 6.583, 12.065], [9.352, 4.511, 7.568], [2.787, 3.875, 6.265], [0.221, 9.143, 16.322], [4.206, 8.718, 5.784], [8.796, 3.655, 19.133], [9.994, 10.24, 9.479], [1.194, 5.398, 14.465], [8.211, 0.684, 13.691], [6.823, 10.404, 11.67], [7.197, 1.58, 5.625], [5.789, 8.074, 11.325], [3.143, 4.498, 9.177], [7.443, 4.471, 13.939], [8.646, 0.603, 7.618], [3.562, 4.056, 10.72], [1.56, 3.396, 7.212], [2.054, 3.38, 8.757], [2.458, 7.553, 9.054], [2.882, 8.014, 10.622], [1.847, 8.05, 11.848], [5.567, 9.634, 11.007], [1.084, 8.158, 8.711], [7.62, 7.162, 7.924], [9.89, 1.242, 5.382], [4.726, 0.668, 8.708], [2.933, 8.392, 14.774], [3.01, 2.11, 12.214], [8.622, 8.436, 7.92], [0.417, 10.405, 10.77], [7.102, 6.787, 9.428], [4.081, 1.596, 9.848], [5.995, 2.178, 12.848], [9.582, 4.357, 9.164], [0.354, 4.46, 6.933], [0.594, 9.11, 11.736], [4.675, 0.869, 5.448], [4.265, 4.461, 6.617], [10.355, 1.141, 11.794], [3.661, 10.243, 6.053], [2.442, 5.897, 9.232], [8.454, 5.859, 7.339], [9.786, 10.028, 15.306], [5.608, 1.663, 7.785], [8.079, 3.543, 11.498], [6.298, 7.531, 7.036], [0.455, 5.61, 17.001], [6.75, 1.627, 23.339], [8.024, 10.508, 17.541], [5.312, 1.626, 21.813], [9.269, 0.149, 19.152], [10.567, 5.122, 21.809], [6.424, 10.375, 21.526], [9.195, 5.12, 23.277], [3.898, 6.882, 21.334], [10.562, 1.626, 21.81], [9.649, 5.045, 19.574], [5.309, 8.628, 21.819], [3.896, 10.379, 21.331], [7.897, 10.375, 22.911], [9.156, 3.366, 21.326], [6.207, 9.608, 18.36], [7.9, 6.874, 22.911], [7.9, 3.371, 22.909], [3.436, 3.749, 15.415], [3.504, 6.931, 15.189], [3.938, 8.631, 23.291], [7.587, 10.394, 15.579], [5.481, 7.768, 17.519], [9.15, 6.876, 21.326], [4.136, 7.093, 19.089], [1.814, 10.059, 19.27], [1.498, 8.626, 23.338], [5.202, 5.389, 19.697], [2.647, 6.876, 22.916], [5.433, 4.317, 18.076], [6.433, 3.374, 21.518], [7.79, 6.568, 18.046], [1.452, 1.228, 14.954], [8.329, 3.71, 15.638], [1.183, 3.374, 21.518], [6.756, 5.122, 23.339], [2.7, 1.999, 16.216], [10.506, 8.758, 19.704], [8.718, 2.034, 19.276], [2.649, 3.374, 22.912], [3.849, 9.597, 15.22], [3.086, 0.741, 18.044], [1.176, 6.876, 21.525], [7.924, 8.897, 19.379], [1.174, 10.377, 21.525], [9.073, 7.251, 19.3], [2.645, 10.377, 22.915], [9.19, 8.626, 23.281], [6.16, 4.877, 16.215], [6.855, 6.842, 16.375], [3.94, 1.626, 23.287], [3.905, 3.372, 21.33], [2.555, 5.393, 15.991], [6.425, 6.877, 21.527], [1.503, 5.123, 23.338], [10.561, 8.627, 21.811], [5.316, 5.123, 21.814], [3.706, 5.598, 17.663], [5.289, 0.832, 19.13], [2.556, 8.265, 18.937], [9.146, 10.377, 21.324], [9.715, 2.792, 14.614], [7.285, 3.955, 18.633], [6.75, 8.625, 23.341], [0.51, 1.097, 19.657], [7.092, 2.244, 15.695], [1.498, 1.629, 23.34], [7.448, 8.43, 15.456], [10.261, 1.079, 13.902], [4.011, 4.302, 12.796], [3.944, 5.125, 23.283], [9.19, 1.621, 23.284], [9.588, 3.656, 17.459], [0.33, 4.2, 17.23], [8.883, 5.88, 15.806], [2.892, 3.482, 12.126], [4.365, 1.411, 15.282], [1.503, 8.547, 15.581], [4.883, 0.05, 15.295], [9.899, 6.416, 16.484], [4.294, 1.384, 18.412], [5.402, 3.243, 14.513], [7.635, 6.226, 11.971], [4.455, 4.732, 11.561], [9.991, 3.305, 10.822], [5.207, 8.634, 19.786], [5.934, 10.419, 14.211], [5.694, 10.349, 16.522], [2.628, 8.45, 13.202], [1.556, 3.969, 12.197], [4.332, 2.655, 17.896], [9.97, 7.75, 16.914]]}, "run_times": ["melt and quench of 2 cells with the learned potential PET-MAD, 64 runs (164 atoms): 1,990 to 3,538 s each on 4 vCPUs (AMD EPYC, Intel Xeon).", "r²SCAN relaxation, 128 runs (164 atoms): 103 to 1,039 s each on 16 vCPUs (AMD EPYC, Intel Xeon).", "HSE06 single point, 4 runs (164 atoms): 439 to 869 s each on 16 vCPUs (AMD EPYC, Intel Xeon)."]}